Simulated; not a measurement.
{"formula": "Sr3Ag4Ge4", "space_group": "Immm", "property": "orbital make-up of the electronic states", "method": {"name": "r²SCAN, with Löwdin's projections of the states", "program": "our DFT code", "known_error": "In our tests on 61 crystals, our DFT code and VASP agreed within 0.05 eV on a centre and 1 point on a share nine times in ten, but another choice of orbitals often changes a share by 10 to 60% of itself, and typically moves a centre by 0.1 eV, or by 0.3 for an early metal's d and 0.7 for a metal's p."}, "notes": ["Our DFT code projects the states on free atoms' orbitals, made orthogonal by Löwdin's method, and our own script averages over energy, so counts and shares are approximate.", "A shell's centre is the mean energy of the middle 80% of its filled states, over all its element's atoms, and its marks are the means around their 10% and 90% points. Its count includes its share of the bonds, so a formally empty shell has one too.", "Energies are from the Fermi level, and states are counted down to −12 eV, or −17 for Ge 4s and Ge 4p. A shell may have gaps between its marks, so its centre is a mean and needn't be a level. Weight in a distant band can pull a mark far out, and the centre too.", "Densities of states are of both spins, and are converged to about 5%, except beside narrow peaks and in dips. Those at the Fermi level are averaged over about 0.1 eV, so beside a steep edge they take in its tail.", "The rest of the states lies in shells that aren't named, such as most elements' outer s, or in no orbital, as between the atoms. Most metals' empty p shells aren't projected on, so their neighbours' counts and shares take in part of that weight.", "The empty d shell of Sr is projected on for the shares, and not for the counts.", "The d shell of Sr is wide enough to take in part of the neighbours' states, so its weight at the Fermi level can be too high."], "values": {"filled_shells": {"Ag 4d": {"electrons_per_atom": 9.8, "centre_eV": -5.08, "lower_mark_eV": -5.7, "upper_mark_eV": -4.1}, "Ge 4s": {"electrons_per_atom": 1.6, "centre_eV": -8.4, "lower_mark_eV": -9.9, "upper_mark_eV": -3.1}, "Ge 4p": {"electrons_per_atom": 3.6, "centre_eV": -2.22, "lower_mark_eV": -5.5, "upper_mark_eV": -0.4}}, "states_at_the_fermi_level_per_eV_per_atom": 0.39, "mean_states_per_eV_per_atom_in_ranges_from_the_fermi_level": {"−1.5 to 0 eV": 0.5, "−0.3 to 0 eV": 0.44, "0 to 0.3 eV": 0.42, "0 to 1.5 eV": 0.32}, "shares_at_the_fermi_level_percent": {"Ge 4p": 57, "Sr 4d": 24, "Ag 4d": 8, "Ge 4s": 3, "the rest": 9}, "states_at_the_fermi_level_per_eV_per_atom_of_its_element": {"Sr 4d": 0.34, "Ag 4d": 0.091, "Ge 4s": 0.027, "Ge 4p": 0.61}}, "structure": {"cell": {"a": 4.459, "b": 4.496, "c": 26.175}, "sites": [["Sr", "2a", 0, 0, 0], ["Sr", "4j", 0.5, 0, 0.3505], ["Ag", "4i", 0, 0, 0.2505], ["Ag", "4j", 0.5, 0, 0.096], ["Ge", "4i", 0, 0, 0.4532], ["Ge", "4j", 0.5, 0, 0.1946]], "relaxed_in": "r²SCAN", "starting_structure": "a calculated one from the Open Quantum Materials Database"}, "ground_state": {"method": "r²SCAN", "program": "our DFT code", "energy_above_hull_meV_per_atom": 49, "magnetic_order": "none"}, "notes_on_the_results": {"notes": ["Within 1.5 eV of the Fermi level the density of states, per eV and atom and averaged over about 0.1 eV, is highest (0.57) at −0.75 eV. It stays above half of that from −2.68 to +0.62 eV, which reaches beyond those 1.5 eV. Within 1.5 eV of the Fermi level it is lowest (0.23) at +0.90 eV."]}, "run_times": {"this_property": ["Our DFT code, r²SCAN single point with density of states, 2 runs (11 atoms, 8×8×8 k-mesh, 15×15×15 k-mesh for the density of states): 78 to 93 s each on 16 vCPUs (AMD EPYC).", "Of these, the runs added for the analysis of the shells (methods run: r²SCAN) used 21 vCPU-minutes.", "Of these, the runs added for the analysis of the Fermi level (methods run: r²SCAN) used 25 vCPU-minutes.", "A calculation may also rest on runs that weren't added for it."]}}